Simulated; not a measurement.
{"formula": "Nb2FeRh9", "space_group": "P4/mmm", "property": "magnetic ground state among collinear orders", "method": {"name": "r²SCAN", "program": "dft", "known_error": "On metals of V to Ni other than oxides and halides in our tests, it told rightly whether a magnet has a net moment or is an antiferromagnet in 82 of 96, made strong magnets' net moments 14% too large on average, and gave moments to 13 of 22 that have no magnetic order. Its competing phases and elements may have used any of our builds. Put on one zero, their energies agreed within 0.13 meV per atom in nine of ten, but about one magnetic run in fifty ended in another state."}, "notes": ["The moments are spins alone, and a site's is that within a sphere whose radius is about 0.4 of its atom's shortest bond.", "A label such as Rh1 counts that element's sites, in the structure's order.", "The polarisation is averaged over about 0.1 eV.", "Moments that are too large can reverse the polarisation's sign, as they do in iron.", "r²SCAN puts the magnetic metals Cr, Fe and Co too low in energy beside many of their compounds, so one that has been made can seem unstable, most of all where that element is among its competing phases.", "In our tests r²SCAN made most magnetic metals' net moments too large, a few by over half. A weak moment can be several times too large, and even a large one may not be real."], "caution": "Some of these results are doubtful; see the notes after them.", "values": {"magnetic_order": "ferromagnetic", "kind_of_order_is_decided_in_this_method": false, "net_moment_μB_per_formula_unit": 4.02, "magnetisation_T": 0.28, "site_moments_μB": {"Fe": 3.44, "Rh1": 0.21, "Rh4": 0.16}, "spin_polarisation_at_fermi_level_percent": 11, "list_of_orders": [{"order": "parallel spins", "energy_meV_per_magnetic_atom": 0}, {"order": "spins opposed in none of the Fe–Fe pairs at 3.84 Å and all at 11.49 Å", "energy_meV_per_magnetic_atom": 9.6}, {"order": "spins opposed in 1/4 of the Fe–Fe pairs at 3.84 Å and none at 11.49 Å", "energy_meV_per_magnetic_atom": 39}, {"order": "spins opposed in half of the Fe–Fe pairs at 3.84 Å and all at 11.49 Å", "energy_meV_per_magnetic_atom": 70}, {"order": "spins opposed in all of the Fe–Fe pairs at 3.84 Å and all at 11.49 Å", "energy_meV_per_magnetic_atom": 83}]}, "structure": {"cell": {"a": 3.845, "c": 11.487}, "sites": [["Nb", "2g", 0, 0, 0.3289], ["Fe", "1a", 0, 0, 0], ["Rh", "1c", 0.5, 0.5, 0], ["Rh", "2e", 0, 0.5, 0.5], ["Rh", "2h", 0.5, 0.5, 0.3324], ["Rh", "4i", 0, 0.5, 0.1635]], "relaxed_in": "r²SCAN", "starting_structure": "a calculated one from the Alexandria database"}, "ground_state": {"method": "r²SCAN", "program": "dft", "energy_above_hull_meV_per_atom": 12}, "notes_on_the_results": {"notes": ["By their coarse meshes of k-points, the list's energies can be several meV off.", "The magnetic order is undecided, since the lowest states are too close to rank with confidence. One of them has opposed spins and no net moment, and the values are for another.", "This is the lowest state found from eight collinear starts. The list's distances and energies, per Fe, are from rougher runs with fewer k-points, on the structure relaxed from parallel spins. With the full k-points, and relaxed only where that promised a gain, the best other state lies 3.9 meV per Fe higher. The list leaves out further states, from +74 up."]}}